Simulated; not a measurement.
{"formula": "BaCaF4", "space_group": "I4_1/amd", "property": "band gap", "method": {"name": "HSE06, without phonons or spin–orbit coupling, but for the values that name the coupling", "program": "dft"}, "notes": ["Coordinates of k are in the reciprocal axes of the conventional cell."], "structure": {"origin_choice": 2, "cell": {"a": 5.881, "c": 11.433}, "sites": [["Ba", "4a", 0, 0.75, 0.125], ["Ca", "4b", 0, 0.25, 0.375], ["F", "16f", 0.2796, 0, 0]], "relaxed_in": "r²SCAN", "starting_structure": "a calculated one from the Alexandria database"}, "values": {"band_gap_eV": 8.74, "gap_type": "indirect", "valence_top_at": "zone-boundary point k = (0.5, 0, 0.5)", "conduction_bottom_at": "Γ", "least_direct_gap_eV": 8.97, "least_direct_gap_at": "Γ", "band_gap_with_spin_orbit_eV": 8.73}, "ground_state": {"method": "r²SCAN", "program": "dft", "energy_above_hull_meV_per_atom": 55, "band_gap_eV": 7.38, "magnetic_order": "none"}, "notes_on_the_results": {"notes": ["The gap with spin–orbit coupling is HSE06's, less the 0.01 eV that the coupling takes from the gap in r²SCAN on this structure."], "on_the_method": {"known_error": "In our tests on 19 halides to which it gave over 6 eV, HSE06 was 2 eV narrower than the measured gap on average."}}, "run_times": {"this_property": ["HSE06 single point with band energies (12 atoms, 32 k-points, bands at 4 k-points): 11 s on 16 vCPUs (AMD EPYC).", "r²SCAN+SOC single point with band energies (12 atoms, 75 k-points, with a search for the band edges over many further k-points): 11 s on 16 vCPUs (AMD EPYC).", "Together these used 5.9 vCPU-minutes.", "Of these, the runs added for a study of the band edges with spin–orbit coupling (methods run: r²SCAN+SOC) used 2.9 vCPU-minutes.", "A calculation may also rest on runs that weren't added for it."]}}